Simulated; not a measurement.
{"formula": "In2SnBr2Cl2", "space_group": "C2/m", "property": "effective masses", "method": {"name": "r²SCAN+rVV10 without spin–orbit coupling or phonons, as the bare bands' conductivity masses, averaged over each edge's carriers at 300 K", "program": "The DFT code and BoltzTraP2 26.3.1", "known_error": "In our tests against HSE06 with spin–orbit coupling, r²SCAN's mean masses were 8% off for the electrons of 12 semiconductors and 13% off for the holes of nine, which were mostly too light."}, "notes": ["A carrier's mass is the harmonic mean over directions.", "The distance to the next band is the least at one k-point, among the states within 0.1 eV of the edge.", "Spin–orbit coupling on its heavy atoms can change the masses markedly.", "Coordinates of k are in the reciprocal axes of the conventional cell.", "The remaining notes are on the crystal's structure and ground state.", "The gap of a halide in r²SCAN+rVV10 is typically 25 to 35% too narrow, by our tests."], "structure": {"cell": {"a": 15.827, "b": 4.252, "c": 7.237, "beta": 114.39}, "sites": [["In", "4i", 0.142, 0, 0.6145], ["Sn", "2a", 0, 0, 0], ["Br", "4i", 0.2041, 0, 0.2202], ["Cl", "4i", 0.4923, 0, 0.2514]], "relaxed_in": "r²SCAN+rVV10", "starting_structure": "a calculated one from the Alexandria database"}, "values": {"electron_mass_mₑ": 0.55, "electron_masses_by_direction_mₑ": {"along b": 0.34, "at 16° from c": 0.54, "at 16° from the normal to the bc plane": 1.4}, "electron_mass_within_layers_mₑ": 0.54, "electron_density_of_states_mass_mₑ": 1.1, "effective_density_of_conduction_states_at_300_K_per_cm3": 2.7e+19, "conduction_bottom_at": "near k = (0.06, 0, −0.22)", "distance_to_the_next_conduction_band_eV": 1.36, "hole_mass_mₑ": 0.82, "hole_masses_by_direction_mₑ": {"at 10° from a": 0.52, "along b": 0.83, "at 10° from the normal to the ab plane": 1.9}, "hole_mass_within_layers_mₑ": 0.8, "hole_density_of_states_mass_mₑ": 1.9, "effective_density_of_valence_states_at_300_K_per_cm3": 6.7e+19, "valence_top_at": "near k = (1, 0.42, 0)", "distance_to_the_next_valence_band_eV": 0.98}, "ground_state": {"method": "r²SCAN+rVV10", "program": "dft", "energy_above_hull_meV_per_atom": 76, "magnetic_order": "none"}, "run_times": {"this_property": ["r²SCAN+rVV10 single point with band energies, 3 runs (7 atoms, 48 k-points): from 6 s (bands at 18 k-points) to 10 s (bands at 72 k-points) on 4 vCPUs (Intel Xeon), summing to 25 s.", "r²SCAN+rVV10 single point with band energies, 4 runs (7 atoms, 48 k-points): from 7 s (bands at 249 k-points) to 15 s (bands at 320 k-points) on 16 vCPUs (Intel Xeon), summing to 47 s.", "BoltzTraP2, band interpolation and Boltzmann transport (7 atoms, 2 bands, 580 irreducible k-points): 22 s on 4 vCPUs (AMD EPYC).", "Together these used 16 vCPU-minutes."]}}